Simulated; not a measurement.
{"subject": "AlN with S on 2.78% of the N sites (1.3×10²¹ cm⁻³)", "series": ["Dopants on 2.78% of the N sites of AlN (1.3×10²¹ cm⁻³)", "S on N in AlN"], "host": {"name": "AlN", "space_group": "P6_3mc", "conventional_vectors_ang": {"a": [3.107, 0.0, 0.0], "b": [-1.554, 2.691, 0.0], "c": [0.0, 0.0, 4.979]}, "about": "Its lattice was relaxed beforehand in our DFT code, with r²SCAN.", "conduction_edge_at": "Γ", "valence_edge_at": "Γ"}, "cell": {"about": "One neutral dopant in a periodic cell with the undoped lattice, so the dopants form an ordered array, all of them substitutional, with no pairs, clusters or compensating defects. It doesn't show whether so much can be dissolved, or how much of it would be active in a real sample. In particular, one neutral dopant can't form a negative DX centre by taking another's electron.", "formula": "Al36N35S", "nearest_dopants_apart_ang": 9.3, "vectors_ang": [[4.661, -8.072, 0.0], [-9.321, 0.0, 0.0], [0.0, 0.0, -9.958]]}, "structure": {"method": "r²SCAN in VASP 6.6.1 (our patched build), on a k-mesh of 3×3×3, through Γ, with our own optimiser. PBEsol first relaxed 6 starts with no symmetry in a cell of 72 atoms: the dopant on its site, with its neighbours moved out or in, with a bond broken in either of two ways, and shaken. r²SCAN then relaxed the lowest few there, each with the symmetry that it nearly had, and the best once more with no symmetry and a bond stretched. A form with less symmetry is taken only if it's lower by about 0.03 eV. In r²SCAN, a dopant whose valence differs from the replaced atom's began with a moment, and unless one is given lost it, or was lower without it. A hybrid's own relaxation, which wasn't run, might trap a carrier that this leaves free.", "site": "N site, beside 4 Al", "point_group": "m", "keeps_the_site's_symmetry": false, "dopant's_move_ang": 0.08, "bonds_ang": ["Al 2.200", "Al 2.200", "Al 2.244", "Al 2.290"], "moment_bohr_magnetons": 1.0, "the_replaced_atom's_bonds_ang": ["Al 1.888", "Al 1.888", "Al 1.888", "Al 1.900"], "atoms_near_the_dopant_ang": ["S 0.000 0.000 0.000", "Al 1.848 -0.973 0.692", "Al 0.081 2.087 0.692", "Al 0.066 0.038 -2.242", "Al -1.873 -1.082 0.751", "N -3.070 0.106 -0.063", "N -1.444 -2.712 -0.063", "Al 0.075 0.044 3.093", "N -1.512 -0.873 -2.569", "N -1.486 -0.858 2.596", "N 1.638 -2.673 -0.003", "N -1.497 2.755 -0.003", "N 1.656 -0.872 -2.533", "N 0.073 1.870 -2.533", "N 1.646 -0.867 2.545", "N 0.073 1.859 2.545", "N 3.238 0.028 0.020", "N 1.643 2.790 0.020", "Al -3.037 0.049 -1.929", "Al -1.476 -2.655 -1.929", "Al 0.073 -3.552 0.581", "Al -3.040 1.839 0.581", "Al 1.627 -2.654 -1.909", "Al -1.485 2.736 -1.909", "Al 3.194 0.033 -1.883", "Al 1.625 2.750 -1.883", "Al 3.185 1.839 0.593"], "other_forms": [{"energy_over_it_eV": 0.53, "site": "N site, beside 4 Al", "point_group": "3m", "keeps_the_site's_symmetry": true, "dopant's_move_ang": 0.0, "bonds_ang": ["Al 2.225", "Al 2.225", "Al 2.225", "Al 2.247"], "moment_bohr_magnetons": 0.93}]}, "lattice_strain": {"method": "r²SCAN in VASP 6.6.1 (our patched build): the doped cell's stress, less the undoped cell's and corrected for the plane waves' cutoff and the forces left on its atoms, over the host's stiffness. This is the strain that would free the cell, to first order, averaged over the dopant's orientations. It includes the free carriers' own effect. The bands below are at the undoped lattice, and the gap's further change is the undoped host's under this strain, in r²SCAN.", "known_error": "Against measured lattices, for 17 dopants in Si, Ge, diamond, GaAs, GaSb and two oxides, the median error in the strain over the dopants' density was 0.25 Å³, or 9%, with every sign right, which passed our check. In those oxides, Nb's in SrTiO₃ was 1% too large, and Sn's in In₂O₃ 37% too small. It has no layered host.", "mean_linear_strain_percent": 0.651, "by_axis_percent": {"across c": 0.531, "along c": 0.891}, "linear_strain_over_the_dopants'_density_ang3": 4.88, "gap's_further_change_eV": -0.16}, "bands": {"method": "Each method is a self-consistent run in VASP 6.6.1 (our patched build) on the structure above, with a Gaussian smearing of 0.08 eV and no spin–orbit coupling. Our own script unfolds its orbitals by projecting them on the host's Bloch states. A doped cell's band edge is where most of the weight of the host's edge state has gone, so the dopant's own states may lie in the gap beyond it. Where the dopant splits degenerate states, an edge or valley is the mean of those that fold onto one k-point of the cell. Changes are from the same cell with no dopant, and an edge's own shift is against the mean potential at the cores of the host's atoms beyond the dopant's neighbours. A share on an atom is that of the weight within all the atoms' spheres. Carriers count as free where over half of their orbital (or 35%, if that gives a whole number of them) lies on the host's few states nearest the edge, or nearly all on its nearest dozen, and the edge itself holds some. Two filled orbitals that share one such state evenly count as one. The plane waves reach 430 eV, with the PAW files Al_GW, N_GW and S_GW. The array folds host states near the conduction edge onto each other, and the dopant's self-consistent potential mixes them. The scattering potential is the root-mean-square matrix element between those that first become nearly level, about 0.80 eV from the edge and 0.63 Å⁻¹ apart, times the cell's volume. Where a second band is nearly level at the same wavevector, the mean includes the element with it too, which may be zero by symmetry. In the Born approximation the rate of scattering between them goes as its square. It isn't a mobility, and says nothing of scattering between other states. It's left out where the dopant mixes them strongly with further levels. Levels are from the doped cell's valence edge, and their ranges are over the k-points that were run. The dopant's own are the states with over a quarter of their weight on it, within the energies that were looked at. For these levels, an edge that isn't well defined is taken as the undoped cell's, aligned by the potential at the cores, or, in a cell with no free carriers or partly filled band, as its lowest empty level, if that is higher.", "known_error": "Which of a dopant's carriers are bound, and its own levels, weren't checked against measurements, and one dopant in a cell can't be a mixture of charge states. Mo on 6.25% of In₂O₃'s In sites has no free electrons here in HSE06, though measured Mo-doped films have 2 to 5×10²⁰ cm⁻³. In our tests on F in ZnO and Al in Si, a cutoff of 620 eV with finer grids moved the meta-GGAs' change of gap, Fermi level and mass by at most 1%. For Al in 54 atoms of Si, a finer k-mesh moved HSE06's by 3%, 1% and under 1%. The array's shape matters. For 147 dopants in two shapes of cell, scaled to one concentration, r²SCAN's change of gap differed by a median of 0.012 eV (28% of it), and for one in ten by over 0.04 eV, or more than its own size.", "HSE06, a screened hybrid": {"k_mesh": "2×2×2, shifted off Γ", "spin": "It was started with a moment, and the array's moments are all parallel. An edge's level is the two spins' mean.", "outcome": "It gives no free carriers.", "moment_bohr_magnetons": {"cell": 1.0, "in_the_dopant's_sphere": 0.0, "in_its_neighbours'": 0.11}, "undoped_gap_eV": 5.582, "gap_change_eV": 0.061, "conduction_edge": {"shift_eV": 0.025, "weight_kept_percent": 76, "on_the_dopant_percent": 1.2, "split_in_the_majority_spin_between": [{"shift_eV": -1.526, "weight_percent": 15}, {"shift_eV": 0.091, "weight_percent": 76}], "minority_spin_over_majority_eV": -0.131}, "valence_edge": {"shift_eV": -0.035, "weight_kept_percent": 97, "on_the_dopant_percent": 3.3, "minority_spin_over_majority_eV": 0.016}, "gap_between_the_cell's_filled_and_empty_bands_at_the_k_points_run_eV": 1.27, "conduction_band_at_the_level_that_one_electron_for_each_dopant_would_reach": {"slope_over_the_undoped_band's": 0.94, "at_each_pair_of_k_points": [0.95, 0.96, 0.94, 0.94], "with_only_the_seven_nearest_put_down_to_the_array": 0.91, "with_the_array's_own_slowing": 0.77, "weight_kept_percent": 83, "on_the_dopant_percent": 2.5, "mostly_in_its_shell": "d", "on_the_replaced_atom_when_undoped_percent": 0.9}, "scattering_potential_for_electrons_eV_ang3": 34.0, "impurity_bands_in_the_gap": [{"spin": "majority", "mean_eV": 4.25, "range_eV": [4.09, 4.31], "filled_percent": 100, "on_the_dopant_percent": 0, "on_its_neighbours_percent": 21, "can_hold_electrons": 1}], "energies_looked_at_eV": [-1.1, 7.9], "notes": ["The cell's own gap is narrower than that between these edges, since other states lie between them."]}, "r²SCAN, a meta-GGA": {"k_mesh": "3×3×3, through Γ", "spin": "It was started with a moment, and the array's moments are all parallel. An edge's level is the two spins' mean.", "outcome": "It gives no free carriers.", "moment_bohr_magnetons": {"cell": 1.0, "in_the_dopant's_sphere": 0.0, "in_its_neighbours'": 0.11}, "undoped_gap_eV": 4.882, "conduction_edge": {"note": "It isn't well defined, since the dopant spreads its weight over levels that lie well apart.", "split_in_the_majority_spin_between": [{"shift_eV": -1.124, "weight_percent": 18}, {"shift_eV": 0.11, "weight_percent": 73}]}, "valence_edge": {"shift_eV": -0.035, "weight_kept_percent": 97, "on_the_dopant_percent": 2.9, "minority_spin_over_majority_eV": 0.014}, "gap_between_the_cell's_filled_and_empty_bands_at_the_k_points_run_eV": 0.851, "conduction_band_at_the_level_that_one_electron_for_each_dopant_would_reach": {"slope_over_the_undoped_band's": 0.94, "at_each_pair_of_k_points": [0.95, 0.96, 0.93, 0.94], "with_only_the_seven_nearest_put_down_to_the_array": 0.91, "with_the_array's_own_slowing": 0.78, "weight_kept_percent": 84, "on_the_dopant_percent": 2.8, "mostly_in_its_shell": "d", "on_the_replaced_atom_when_undoped_percent": 1.0}, "impurity_bands_in_the_gap": [{"spin": "majority", "mean_eV": 3.96, "range_eV": [3.79, 4.03], "filled_percent": 100, "on_the_dopant_percent": 0, "on_its_neighbours_percent": 21, "can_hold_electrons": 1}], "energies_looked_at_eV": [-1.2, 7.2]}, "TASK, a meta-GGA made for band gaps": {"k_mesh": "3×3×3, through Γ", "spin": "It was started with a moment, and the array's moments are all parallel. An edge's level is the two spins' mean.", "outcome": "It gives no free carriers.", "moment_bohr_magnetons": {"cell": 1.0, "in_the_dopant's_sphere": 0.0, "in_its_neighbours'": 0.13}, "undoped_gap_eV": 5.876, "gap_change_eV": 0.049, "conduction_edge": {"shift_eV": 0.011, "weight_kept_percent": 77, "on_the_dopant_percent": 1.1, "split_in_the_majority_spin_between": [{"shift_eV": -1.691, "weight_percent": 12}, {"shift_eV": 0.073, "weight_percent": 77}], "minority_spin_over_majority_eV": -0.123}, "valence_edge": {"shift_eV": -0.037, "weight_kept_percent": 97, "on_the_dopant_percent": 2.8, "minority_spin_over_majority_eV": 0.015}, "gap_between_the_cell's_filled_and_empty_bands_at_the_k_points_run_eV": 1.439, "conduction_band_at_the_level_that_one_electron_for_each_dopant_would_reach": {"slope_over_the_undoped_band's": 0.91, "at_each_pair_of_k_points": [0.92, 0.93, 0.9, 0.9], "with_only_the_seven_nearest_put_down_to_the_array": 0.87, "with_the_array's_own_slowing": 0.72, "weight_kept_percent": 79, "on_the_dopant_percent": 4.0, "mostly_in_its_shell": "d", "on_the_replaced_atom_when_undoped_percent": 1.0}, "scattering_potential_for_electrons_eV_ang3": 38.0, "impurity_bands_in_the_gap": [{"spin": "majority", "mean_eV": 4.36, "range_eV": [4.22, 4.42], "filled_percent": 100, "on_the_dopant_percent": 0, "on_its_neighbours_percent": 21, "can_hold_electrons": 1}], "energies_looked_at_eV": [-1.2, 8.3], "notes": ["The cell's own gap is narrower than that between these edges, since other states lie between them."]}, "LAK, a meta-GGA made for gaps and bonding": {"k_mesh": "3×3×3, through Γ", "spin": "It was started with a moment, and the array's moments are all parallel. An edge's level is the two spins' mean.", "outcome": "It gives no free carriers.", "moment_bohr_magnetons": {"cell": 1.0, "in_the_dopant's_sphere": 0.0, "in_its_neighbours'": 0.12}, "undoped_gap_eV": 5.365, "gap_change_eV": 0.062, "conduction_edge": {"shift_eV": 0.024, "weight_kept_percent": 77, "on_the_dopant_percent": 1.1, "split_in_the_majority_spin_between": [{"shift_eV": -1.497, "weight_percent": 14}, {"shift_eV": 0.087, "weight_percent": 77}], "minority_spin_over_majority_eV": -0.126}, "valence_edge": {"shift_eV": -0.038, "weight_kept_percent": 98, "on_the_dopant_percent": 2.6, "minority_spin_over_majority_eV": 0.013}, "gap_between_the_cell's_filled_and_empty_bands_at_the_k_points_run_eV": 1.246, "conduction_band_at_the_level_that_one_electron_for_each_dopant_would_reach": {"slope_over_the_undoped_band's": 0.93, "at_each_pair_of_k_points": [0.93, 0.95, 0.92, 0.93], "with_only_the_seven_nearest_put_down_to_the_array": 0.89, "with_the_array's_own_slowing": 0.76, "weight_kept_percent": 81, "on_the_dopant_percent": 3.1, "mostly_in_its_shell": "d", "on_the_replaced_atom_when_undoped_percent": 0.9}, "scattering_potential_for_electrons_eV_ang3": 34.0, "impurity_bands_in_the_gap": [{"spin": "majority", "mean_eV": 4.05, "range_eV": [3.91, 4.12], "filled_percent": 100, "on_the_dopant_percent": 0, "on_its_neighbours_percent": 21, "can_hold_electrons": 1}], "energies_looked_at_eV": [-1.2, 7.7], "notes": ["The cell's own gap is narrower than that between these edges, since other states lie between them."]}, "agreement": "The methods agree on the number of free carriers. At the undoped lattice the gap widens in HSE06, TASK and LAK."}, "run_times": ["PBEsol relaxation of a doped cell in VASP, 6 runs (72 atoms): 145 to 376 s each on 8 vCPUs (AMD EPYC, Intel Xeon).", "r²SCAN relaxation of a doped cell in VASP, 3 runs (72 atoms): 565 to 2,093 s each on 32 vCPUs (AMD EPYC, Intel Xeon).", "r²SCAN bands of the doped cell in VASP (72 atoms): 610 s on 32 vCPUs (Intel Xeon).", "r²SCAN bands of the undoped cell in VASP (72 atoms): 292 s on 32 vCPUs (Intel Xeon).", "TASK bands of the doped cell in VASP (72 atoms): 642 s on 32 vCPUs (AMD EPYC).", "TASK bands of the undoped cell in VASP (72 atoms): 368 s on 32 vCPUs (Intel Xeon).", "LAK bands of the doped cell in VASP (72 atoms): 740 s on 32 vCPUs (AMD EPYC).", "LAK bands of the undoped cell in VASP (72 atoms): 256 s on 32 vCPUs (AMD EPYC).", "HSE06 bands of the doped cell in VASP (72 atoms): 3,625 s on 32 vCPUs (AMD EPYC).", "HSE06 bands of the undoped cell in VASP (72 atoms): 1,860 s on 32 vCPUs (AMD EPYC).", "r²SCAN stress of the doped cell in VASP (72 atoms): 614 s on 16 vCPUs (AMD EPYC).", "r²SCAN stress of the undoped cell in VASP (72 atoms): 214 s on 16 vCPUs (AMD EPYC)."]}